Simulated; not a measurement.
{"formula": "CaZnAs", "space_group": "C2/m", "property": "Bader charges", "method": {"name": "r²SCAN, with Bader's analysis of the density", "program": "our DFT code", "known_error": "In our tests on over 100 crystals, our DFT code's and VASP's mean charges of an element differed by 0.01 e in the median, and by about 0.3 e at most, in perchlorates, where our DFT code's match a calculation with all the electrons."}, "notes": ["A Bader charge is not an oxidation state: in a salt it's usually smaller, and in an alloy it also counts how the atoms share the space.", "Our own script averages the atoms' charges, and gives any maximum of the density on a bond between two like atoms of a non-metal or metalloid to those atoms."], "values": {"mean_charges_e": {"Ca": 1.42, "Zn": 0.07, "As": -1.48}, "mean_basin_volumes_Å3": {"Ca": 14.6, "Zn": 18.6, "As": 34.8}}, "structure": {"cell": {"a": 10.035, "b": 4.213, "c": 6.537, "beta": 100.32}, "sites": [["Ca", "4i", 0.1211, 0, 0.2845], ["Zn", "4i", 0.3887, 0, 0.0662], ["As", "4i", 0.1743, 0, 0.7484]], "relaxed_in": "r²SCAN", "starting_structure": "a calculated one from the Open Quantum Materials Database"}, "ground_state": {"method": "r²SCAN", "program": "our DFT code", "energy_above_hull_meV_per_atom": 80, "magnetic_order": "none"}, "notes_on_the_results": {"notes": ["The remaining notes are on the crystal's structure and ground state.", "At its size, the gap in r²SCAN is typically 20 to 40% too narrow, by our tests, and can be under half the real one."]}, "run_times": {"this_property": ["Our DFT code, r²SCAN single point with Bader charges (6 atoms, 288 k-points): 20 s on 4 vCPUs (AMD EPYC)."]}}